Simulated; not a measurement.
{"formula": "ZrIrIn", "space_group": "P-62m", "property": "optical response and colour of a metal", "method": {"name": "r²SCAN", "program": "dft", "known_error": "In our tests on 21 metals, its reflectance near 633 nm missed the measured one by 4 percentage points in the median, but by 19 to 28 in copper, TiN and AuAl₂, and in an earlier test by 38 in VN."}, "notes": ["The spectrum is that of independent particles, without local fields or spin–orbit coupling. The free electrons' damping isn't calculated, but taken as 0.1 eV. The transitions between bands are smeared by 0.1 eV, and their lifetimes, which would smooth peaks and dips, are left out.", "A reflectance is a flat surface's at normal incidence, and the colour is that of its mirror reflection in daylight. They and ε are means over polarisations. The film is free-standing and has that mean ε, and the sunlight is AM1.5G. The sphere is far smaller than the wavelength, and a value for a range is a mean over photon energy.", "These are the figures of the magnetic order that is given, and can change much with that order. The plasma energy and colour can be far off if the moments are false.", "The lowest plasmon is taken as the first energy at which ε₁ rises through zero with an ε₂ under 2, or under 5 if that zero is sharp. The strongest peak of energy loss can lie far higher. Over 8 eV ε₁ often grazes zero, so the plasmon can be many eV wide, and another zero could have counted. Its energy hasn't been tested against measurement."], "caution": "The crystal's structure or ground state is in some doubt; see the notes after the results.", "structure": {"cell": {"a": 7.683, "c": 3.324}, "sites": [["Zr", "3f", 0.3903, 0, 0], ["Ir", "1a", 0, 0, 0], ["Ir", "2d", "1/3", "2/3", 0.5], ["In", "3g", 0.7216, 0, 0.5]], "relaxed_in": "r²SCAN", "starting_structure": "a calculated one from the Open Quantum Materials Database"}, "values": {"unscreened_plasma_energy_of_free_electrons_eV": 1.88, "least_unscreened_plasma_energy_over_polarisations_eV": 1.79, "polarisation_of_plasmon_and_onset": "along c", "lowest_plasmon_eV": 14.92, "interband_onset_eV": null, "reflectance_percent": {"450 nm": 52, "550 nm": 52, "633 nm": 50, "650 nm": 50}, "permittivity_at_633_nm": {"ε1": 20, "ε2": 22}, "interband_ε2": {"0.5 eV": 33, "0.75 eV": 39, "1 eV": 27, "1.25 eV": 15, "1.5 eV": 11, "2 eV": 22, "3 eV": 22, "5 eV": 13}, "colour_CIELAB": {"L*": 77, "a*": -1, "b*": -1, "C*": 2}, "sunlight_absorbed_by_an_opaque_piece_percent": 49, "daylight_through_a_10_nm_film_percent": 17, "width_of_hyperbolic_range_eV": 0.0, "absorption_of_a_small_sphere_in_water_um2_per_um3": {"400 to 700 nm": 8.5, "700 to 1350 nm": 4.4}, "mean_interband_ε2_from_800_to_2500_nm": 25}, "ground_state": {"method": "r²SCAN", "program": "dft", "energy_above_hull_meV_per_atom": 4, "magnetic_order": "ferromagnetic", "kind_of_order_is_decided_in_this_method": false}, "notes_on_the_results": {"notes": ["The free electrons' plasma energy is 1.88 eV (1.8 across c and 2.1 along c). The plasmon is given for light polarised along c, where the crystal conducts best. That polarisation's ε₁ first rises through zero at 0.25 eV, but with an ε₂ of 53 that is too damped to count as a plasmon. The lowest zero that is sharp, or has little loss, is the plasmon at 14.92 eV.", "Up to 8 eV, the mean ε₂ of the transitions between bands has local peaks of 39 at 0.8 eV and 25 at 2.4 eV. For light polarised along c, the ε₂ of the transitions between bands is already over 1 at 0.3 eV, the lowest energy that is looked at, so no onset is given. A clear window, in which it stays under 1 just above the plasmon, is looked for only where the plasmon lies under 5 eV.", "At 633 nm, depending on the polarisation, it reflects 53% across c and 45% along c, a contrast of 8 points.", "Between 0.5 and 5 eV, a small sphere of it in water absorbs with its most prominent peak at 1.36 eV, where its cross-section for each volume is 6.3 μm² per μm³ and ε is 0.06 + 12i for the polarisation that absorbs most. By 5 eV that cross-section has risen further, to 43. The sphere's plasmon needs ε₁ near −3.5 and a small ε₂.", "From 2.93 eV to 3.52 eV, ε₁ is negative for one polarisation and positive for another, and that is the widest of several such stretches. But to count as hyperbolic it has to be larger in size than ε₂ in both, and no such range is 0.05 eV wide. Within that stretch it comes nearest at 3.08 eV, where ε is −2.5 + 20i across c and 5.1 + 19i along c.", "The remaining notes are on the crystal's structure and ground state.", "The magnetic order is undecided, since the lowest states are too close to rank with confidence. DFT often gives a metal weak moments that the real one lacks, so this one's may not be real.", "Spin–orbit coupling takes the ground state's density of states at the Fermi level from 0.29 to 0.22 per eV per atom."]}, "run_times": {"this_property": ["r²SCAN single point with independent-particle optics (9 atoms, 720 k-points, 144 bands, k·p interpolation between the k-points, spin-polarised): 4.5 min on 4 vCPUs (AMD EPYC)."]}}